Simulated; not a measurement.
{"formula": "CeNiSn", "space_group": "Pnma", "property": "Bader charges", "method": {"name": "r²SCAN, with Bader's analysis of the density", "program": "our DFT code", "known_error": "In our tests on over 100 crystals, our DFT code's and VASP's mean charges of an element differed by 0.01 e in the median, and by about 0.3 e at most, in perchlorates, where our DFT code's match a calculation with all the electrons."}, "notes": ["A Bader charge is not an oxidation state: in a salt it's usually smaller, and in an alloy it also counts how the atoms share the space.", "Our own script averages the atoms' charges, and gives any maximum of the density on a bond between two like atoms of a non-metal or metalloid to those atoms.", "Electrons between the atoms, as in an electride, count as an atom's unless the density has a maximum there.", "The values leave out spin–orbit coupling.", "The remaining notes are on the crystal's structure and ground state.", "A real form can lie above another if it is made at high pressure or temperature. DFT can also misrank two forms, as r²SCAN puts rutile above anatase, and hcp Co above bcc.", "r²SCAN leaves the 4f electron of trivalent Ce at the Fermi level, which can make an insulator a metal. A partly filled 4f shell has several states in r²SCAN, and a calculation can end in one that is up to 0.1 eV per atom above the lowest.", "r²SCAN can give a metal moments that are too large, or that the real one lacks, and can choose the wrong order."], "caution": "The crystal's structure or ground state is in some doubt; see the notes after the results.", "values": {"mean_charges_e": {"Ce": 1.34, "Ni": -0.73, "Sn": -0.61}, "mean_basin_volumes_Å3": {"Ce": 21.7, "Ni": 17.9, "Sn": 25.3}}, "structure": {"cell": {"a": 7.575, "b": 4.642, "c": 7.377}, "sites": [["Ce", "4c", 0.0264, 0.25, 0.1935], ["Ni", "4c", 0.312, 0.25, 0.9258], ["Sn", "4c", 0.1809, 0.25, 0.5973]], "relaxed_in": "r²SCAN", "starting_structure": "a measured one from the Crystallography Open Database"}, "ground_state": {"method": "r²SCAN", "program": "our DFT code", "energy_above_hull_meV_per_atom": 27, "magnetic_order": "antiferromagnetic", "kind_of_order_is_decided_in_this_method": false}, "notes_on_the_results": {"notes": ["The remaining notes are on the crystal's structure and ground state.", "The crystal lies 27 meV per atom above another structure of this formula, one built by analogy with a form of ThNiSn, in space group F-43m.", "The magnetic order is undecided, since the lowest states are too close to rank with confidence."]}, "run_times": {"this_property": ["Our DFT code, r²SCAN single point with Bader charges (24 atoms, 192 k-points, spin-polarised): 5.3 min on 16 vCPUs (AMD EPYC)."]}}